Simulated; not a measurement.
{"formula": "HfSn2", "space_group": "Cmcm", "property": "optical response and colour of a metal", "method": {"name": "r²SCAN", "program": "dft", "known_error": "In our tests on 21 metals, its reflectance near 633 nm missed the measured one by 4 percentage points in the median, but by 19 to 28 in copper, TiN and AuAl₂, and in an earlier test by 38 in VN."}, "notes": ["The spectrum is that of independent particles, without local fields or spin–orbit coupling. The free electrons' damping isn't calculated, but taken as 0.1 eV. The transitions between bands are smeared by 0.1 eV, and their lifetimes, which would smooth peaks and dips, are left out.", "A reflectance is a flat surface's at normal incidence, and the colour is that of its mirror reflection in daylight. They and ε are means over polarisations. The film is free-standing and has that mean ε, and the sunlight is AM1.5G. The sphere is far smaller than the wavelength, and a value for a range is a mean over photon energy. The dip is the lowest clear local minimum from 390 to 750 nm, and its place is only rough.", "The lowest plasmon is taken as the first energy at which ε₁ rises through zero with an ε₂ under 2, or under 5 if that zero is sharp. The strongest peak of energy loss can lie far higher. Over 8 eV ε₁ often grazes zero, so the plasmon can be many eV wide, and another zero could have counted. Its energy hasn't been tested against measurement."], "values": {"unscreened_plasma_energy_of_free_electrons_eV": 3.56, "least_unscreened_plasma_energy_over_polarisations_eV": 2.31, "polarisation_of_plasmon_and_onset": "along c", "lowest_plasmon_eV": 15.07, "interband_onset_eV": null, "reflectance_percent": {"450 nm": 55, "550 nm": 55, "633 nm": 56, "650 nm": 56}, "permittivity_at_633_nm": {"ε1": 4.8, "ε2": 27}, "dip_in_reflectance": {"wavelength_nm": 600, "reflectance_percent": 54}, "interband_ε2": {"0.5 eV": 62, "0.75 eV": 42, "1 eV": 34, "1.25 eV": 30, "1.5 eV": 30, "2 eV": 26, "3 eV": 23, "5 eV": 12}, "colour_CIELAB": {"L*": 79, "a*": 0, "b*": 0, "C*": 0}, "sunlight_absorbed_by_an_opaque_piece_percent": 42, "daylight_through_a_10_nm_film_percent": 17, "width_of_hyperbolic_range_eV": 0.0, "absorption_of_a_small_sphere_in_water_um2_per_um3": {"400 to 700 nm": 10, "700 to 1350 nm": 4.1}, "mean_interband_ε2_from_800_to_2500_nm": 37}, "structure": {"cell": {"a": 4.135, "b": 15.732, "c": 4.192}, "sites": [["Hf", "4c", 0, 0.1037, 0.25], ["Sn", "4c", 0, 0.4336, 0.25], ["Sn", "4c", 0, 0.7499, 0.25]], "relaxed_in": "r²SCAN", "starting_structure": "a calculated one from the Alexandria database"}, "ground_state": {"method": "r²SCAN", "program": "dft", "energy_above_hull_meV_per_atom": 57, "magnetic_order": "none"}, "notes_on_the_results": {"notes": ["The free electrons' plasma energy is 3.56 eV (4.0 along a, 2.3 along b and 4.1 along c). The plasmon is given for light polarised along c, where the crystal conducts best. That polarisation's ε₁ first rises through zero at 1.17 eV, but with an ε₂ of 29 that is too damped to count as a plasmon. The lowest zero that is sharp, or has little loss, is the plasmon at 15.07 eV.", "For light polarised along c, the ε₂ of the transitions between bands is already over 1 at 0.3 eV, the lowest energy that is looked at, so no onset is given. A clear window, in which it stays under 1 just above the plasmon, is looked for only where the plasmon lies under 5 eV.", "At 633 nm, depending on the polarisation, it reflects 54% along a, 61% along b and 52% along c, a contrast of 9 points.", "The absorption of a small sphere of it in water has no strong, clear peak between 0.5 and 5 eV, but rises to 39 μm² per μm³ by 5 eV. The sphere's plasmon needs ε₁ near −3.5 and a small ε₂.", "From 0.38 eV to 1.34 eV, ε₁ is negative for one polarisation and positive for another, and that is the widest of several such stretches. But to count as hyperbolic it has to be larger in size than ε₂ in both, and no such range is 0.05 eV wide. Within that stretch it comes nearest at 0.72 eV, where ε is −33 + 60i along a, 32 + 30i along b and −13 + 50i along c.", "The remaining notes are on the crystal's structure and ground state.", "The crystal lies 57 meV per atom above another structure of this formula, one from the Materials Project in space group P6_222."]}, "run_times": {"this_property": ["r²SCAN single point with independent-particle optics (6 atoms, 540 k-points, 270-point k-mesh for the optics, 105 bands, k·p interpolation between the k-points): 1.8 min on 4 vCPUs (Intel Xeon)."]}}